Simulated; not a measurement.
{"formula": "Zr3AgO", "space_group": "Cmcm", "property": "Bader charges", "method": {"name": "r²SCAN, with Bader's analysis of the density", "program": "our DFT code", "known_error": "In our tests on over 100 crystals, our DFT code's and VASP's mean charges of an element differed by 0.01 e in the median, and by about 0.3 e at most, in perchlorates, where our DFT code's match a calculation with all the electrons."}, "notes": ["Sites are numbered by element in the order of the structure's list, and are given only where an element's atoms differ by 0.05 e or more.", "A Bader charge is not an oxidation state: in a salt it's usually smaller, and in an alloy it also counts how the atoms share the space.", "Our own script averages the atoms' charges, and gives any maximum of the density on a bond between two like atoms of a non-metal or metalloid to those atoms.", "Electrons between the atoms, as in an electride, count as an atom's unless the density has a maximum there."], "values": {"mean_charges_e": {"Zr": 1.11, "Ag": -1.8, "O": -1.52}, "charges_of_unlike_sites_e": {"Zr1": 1.07, "Zr2": 1.13}, "mean_basin_volumes_Å3": {"Zr": 17.1, "Ag": 26.1, "O": 10.6}}, "structure": {"cell": {"a": 3.38, "b": 11.487, "c": 9.071}, "sites": [["Zr", "4c", 0, 0.0446, 0.25], ["Zr", "8f", 0, 0.3742, 0.0447], ["Ag", "4c", 0, 0.7503, 0.25], ["O", "4a", 0, 0, 0]], "relaxed_in": "r²SCAN", "starting_structure": "a calculated one from the Alexandria database"}, "ground_state": {"method": "r²SCAN", "program": "our DFT code", "energy_above_hull_meV_per_atom": 48, "magnetic_order": "none"}, "run_times": {"this_property": ["Our DFT code, r²SCAN single point with Bader charges (10 atoms, 576 k-points): 42 s on 4 vCPUs (AMD EPYC)."]}}